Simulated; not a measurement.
{"series": "on β-Si₃N₄(0001) with 6.0 NH₂ and 6.0 NH per nm²: first Hf(NMe₂)₄ binds at N–H and loses NMe₂ as HNMe₂; and in this step NH₃ replaces the grafted group's NMe₂ with NH₂, releasing HNMe₂, with or without a helper, whose own adsorption counts in energies from the gas", "what_changes": "the helping molecule", "about": "These values are gathered from the members' own records, and the series may have further members that aren't given here. A pair of members is compared in the methods that have both. The methods disagree on it if two put it in opposite orders, each by more than any stated margin, and it's otherwise too close to tell if one is within that margin. Signs are counted likewise. A percentage is null where the mean size is within the margin. Agreement between methods doesn't show that they're right.", "quantities": [{"quantity": "the barrier from the lowest earlier minimum on the surface to the saddle, in eV", "methods_and_checks": ["Plane-wave PAW DFT on slabs in the DFT code, with no zero-point terms. A learned potential proposed the structures, r²SCAN+rVV10 converged them, and any other method is a single point on those. This sort of step missed our check against measurements. Against 4 measured apparent activation energies, of silanes with silica's OH and of water with Al–CH₃, with zero-point terms added, r²SCAN+rVV10 was off by 0.27 eV on average (31% of their mean size), and too low in 2. On the same structures the error was 0.26 eV (30%) in HSE06-D3(BJ), 0.28 eV (33%) in rev-vdW-DF2, 0.48 eV (56%) in RPBE. Of 5 differences over 0.3 eV between those cases, r²SCAN+rVV10 had the right sign in 3, and was off by 0.45 eV (55%) on average. One reference was measured in supercritical CO₂, and one is our slope through two measured rates. No barrier of a metal precursor, or on a nitride, was checked. As a rough test of energies, one molecule's ligand exchanges in r²SCAN+rVV10 released this share of a whole cycle's measured heat, which includes the film's condensation: 72% for Al₂O₃. RPBE has no dispersion term, so can put a state that dispersion binds, as it does a large adsorbed molecule, far too high. The methods' agreement is therefore also counted without it."], "members": [{"member": "none", "r²SCAN+rVV10": 0.93, "HSE06-D3(BJ)": 0.92, "rev-vdW-DF2": 0.88, "RPBE": 0.79, "ωB97M-V": 1.03}, {"member": "one NH₃ from the gas, which passes the proton on", "r²SCAN+rVV10": 1.1, "HSE06-D3(BJ)": 1.16, "rev-vdW-DF2": 1.08, "RPBE": 1.22, "ωB97M-V": 1.31}], "agreement": {"margin": 0.03, "all methods but RPBE": {"on_each_member's_sign": {"agree": 2, "disagree": 0}, "on_each_pair's_order": {"agree": 1, "disagree": 0}}, "all methods": {"on_each_member's_sign": {"agree": 2, "disagree": 0}, "on_each_pair's_order": {"agree": 1, "disagree": 0}}, "HSE06-D3(BJ) against r²SCAN+rVV10": {"on_each_member's_sign": {"agree": 2, "disagree": 0}, "on_each_pair's_order": {"agree": 1, "disagree": 0}, "mean_difference": 0.025, "mean_absolute_difference_as_percent_of_the_mean_size": 3.4, "mean_absolute_difference_in_changes_between_members_as_percent_of_their_mean_size": 41.2}, "rev-vdW-DF2 against r²SCAN+rVV10": {"on_each_member's_sign": {"agree": 2, "disagree": 0}, "on_each_pair's_order": {"agree": 1, "disagree": 0}, "mean_difference": -0.035, "mean_absolute_difference_as_percent_of_the_mean_size": 3.4, "mean_absolute_difference_in_changes_between_members_as_percent_of_their_mean_size": 17.6}, "ωB97M-V against r²SCAN+rVV10": {"on_each_member's_sign": {"agree": 2, "disagree": 0}, "on_each_pair's_order": {"agree": 1, "disagree": 0}, "mean_difference": 0.155, "mean_absolute_difference_as_percent_of_the_mean_size": 15.3, "mean_absolute_difference_in_changes_between_members_as_percent_of_their_mean_size": 64.7}, "RPBE against r²SCAN+rVV10": {"on_each_member's_sign": {"agree": 2, "disagree": 0}, "on_each_pair's_order": {"agree": 1, "disagree": 0}, "mean_difference": -0.01, "mean_absolute_difference_as_percent_of_the_mean_size": 12.8, "mean_absolute_difference_in_changes_between_members_as_percent_of_their_mean_size": 152.9}}}, {"quantity": "the largest rise on the whole way from the reactants to the products, any desorption included, in eV", "methods_and_checks": ["Plane-wave PAW DFT on slabs in the DFT code, with no zero-point terms. A learned potential proposed the structures, r²SCAN+rVV10 converged them, and any other method is a single point on those. This sort of step missed our check against measurements. Against 4 measured apparent activation energies, of silanes with silica's OH and of water with Al–CH₃, with zero-point terms added, r²SCAN+rVV10 was off by 0.27 eV on average (31% of their mean size), and too low in 2. On the same structures the error was 0.26 eV (30%) in HSE06-D3(BJ), 0.28 eV (33%) in rev-vdW-DF2, 0.48 eV (56%) in RPBE. Of 5 differences over 0.3 eV between those cases, r²SCAN+rVV10 had the right sign in 3, and was off by 0.45 eV (55%) on average. One reference was measured in supercritical CO₂, and one is our slope through two measured rates. No barrier of a metal precursor, or on a nitride, was checked. As a rough test of energies, one molecule's ligand exchanges in r²SCAN+rVV10 released this share of a whole cycle's measured heat, which includes the film's condensation: 72% for Al₂O₃. RPBE has no dispersion term, so can put a state that dispersion binds, as it does a large adsorbed molecule, far too high. The methods' agreement is therefore also counted without it."], "members": [{"member": "none", "r²SCAN+rVV10": 0.93, "HSE06-D3(BJ)": 0.92, "rev-vdW-DF2": 0.88, "RPBE": 0.79, "ωB97M-V": 1.03}, {"member": "one NH₃ from the gas, which passes the proton on", "r²SCAN+rVV10": 1.3, "HSE06-D3(BJ)": 1.19, "rev-vdW-DF2": 1.11, "RPBE": 1.22, "ωB97M-V": 1.31}], "agreement": {"margin": 0.03, "all methods but RPBE": {"on_each_member's_sign": {"agree": 2, "disagree": 0}, "on_each_pair's_order": {"agree": 1, "disagree": 0}}, "all methods": {"on_each_member's_sign": {"agree": 2, "disagree": 0}, "on_each_pair's_order": {"agree": 1, "disagree": 0}}, "HSE06-D3(BJ) against r²SCAN+rVV10": {"on_each_member's_sign": {"agree": 2, "disagree": 0}, "on_each_pair's_order": {"agree": 1, "disagree": 0}, "mean_difference": -0.06, "mean_absolute_difference_as_percent_of_the_mean_size": 5.4, "mean_absolute_difference_in_changes_between_members_as_percent_of_their_mean_size": 27.0}, "rev-vdW-DF2 against r²SCAN+rVV10": {"on_each_member's_sign": {"agree": 2, "disagree": 0}, "on_each_pair's_order": {"agree": 1, "disagree": 0}, "mean_difference": -0.12, "mean_absolute_difference_as_percent_of_the_mean_size": 10.8, "mean_absolute_difference_in_changes_between_members_as_percent_of_their_mean_size": 37.8}, "ωB97M-V against r²SCAN+rVV10": {"on_each_member's_sign": {"agree": 2, "disagree": 0}, "on_each_pair's_order": {"agree": 1, "disagree": 0}, "mean_difference": 0.055, "mean_absolute_difference_as_percent_of_the_mean_size": 4.9, "mean_absolute_difference_in_changes_between_members_as_percent_of_their_mean_size": 24.3}, "RPBE against r²SCAN+rVV10": {"on_each_member's_sign": {"agree": 2, "disagree": 0}, "on_each_pair's_order": {"agree": 1, "disagree": 0}, "mean_difference": -0.11, "mean_absolute_difference_as_percent_of_the_mean_size": 9.9, "mean_absolute_difference_in_changes_between_members_as_percent_of_their_mean_size": 16.2}}}, {"quantity": "the saddle's energy from the gas, in eV", "methods_and_checks": ["Plane-wave PAW DFT on slabs in the DFT code, with no zero-point terms. A learned potential proposed the structures, r²SCAN+rVV10 converged them, and any other method is a single point on those. This sort of step missed our check against measurements. Against 4 measured apparent activation energies, of silanes with silica's OH and of water with Al–CH₃, with zero-point terms added, r²SCAN+rVV10 was off by 0.27 eV on average (31% of their mean size), and too low in 2. On the same structures the error was 0.26 eV (30%) in HSE06-D3(BJ), 0.28 eV (33%) in rev-vdW-DF2, 0.48 eV (56%) in RPBE. Of 5 differences over 0.3 eV between those cases, r²SCAN+rVV10 had the right sign in 3, and was off by 0.45 eV (55%) on average. One reference was measured in supercritical CO₂, and one is our slope through two measured rates. No barrier of a metal precursor, or on a nitride, was checked. As a rough test of energies, one molecule's ligand exchanges in r²SCAN+rVV10 released this share of a whole cycle's measured heat, which includes the film's condensation: 72% for Al₂O₃. RPBE has no dispersion term, so can put a state that dispersion binds, as it does a large adsorbed molecule, far too high. The methods' agreement is therefore also counted without it."], "members": [{"member": "none", "r²SCAN+rVV10": 0.19, "HSE06-D3(BJ)": 0.19, "rev-vdW-DF2": 0.22, "RPBE": 0.49, "ωB97M-V": 0.35}, {"member": "one NH₃ from the gas, which passes the proton on", "r²SCAN+rVV10": -0.02, "HSE06-D3(BJ)": 0.07, "rev-vdW-DF2": 0.08, "RPBE": 0.87, "ωB97M-V": 0.25}], "agreement": {"margin": 0.03, "all methods but RPBE": {"on_each_member's_sign": {"agree": 1, "disagree": 0, "too_close_to_tell": 1}, "on_each_pair's_order": {"agree": 1, "disagree": 0}}, "all methods": {"on_each_member's_sign": {"agree": 1, "disagree": 0, "too_close_to_tell": 1}, "on_each_pair's_order": {"agree": 0, "disagree": 1}}, "HSE06-D3(BJ) against r²SCAN+rVV10": {"on_each_member's_sign": {"agree": 1, "disagree": 0, "too_close_to_tell": 1}, "on_each_pair's_order": {"agree": 1, "disagree": 0}, "mean_difference": 0.045, "mean_absolute_difference_as_percent_of_the_mean_size": 42.9, "mean_absolute_difference_in_changes_between_members_as_percent_of_their_mean_size": 42.9}, "rev-vdW-DF2 against r²SCAN+rVV10": {"on_each_member's_sign": {"agree": 1, "disagree": 0, "too_close_to_tell": 1}, "on_each_pair's_order": {"agree": 1, "disagree": 0}, "mean_difference": 0.065, "mean_absolute_difference_as_percent_of_the_mean_size": 61.9, "mean_absolute_difference_in_changes_between_members_as_percent_of_their_mean_size": 33.3}, "ωB97M-V against r²SCAN+rVV10": {"on_each_member's_sign": {"agree": 1, "disagree": 0, "too_close_to_tell": 1}, "on_each_pair's_order": {"agree": 1, "disagree": 0}, "mean_difference": 0.215, "mean_absolute_difference_as_percent_of_the_mean_size": 204.8, "mean_absolute_difference_in_changes_between_members_as_percent_of_their_mean_size": 52.4}, "RPBE against r²SCAN+rVV10": {"on_each_member's_sign": {"agree": 1, "disagree": 0, "too_close_to_tell": 1}, "on_each_pair's_order": {"agree": 0, "disagree": 1}, "mean_difference": 0.595, "mean_absolute_difference_as_percent_of_the_mean_size": 566.7, "mean_absolute_difference_in_changes_between_members_as_percent_of_their_mean_size": 281.0}}}, {"quantity": "the adsorption energy, in eV", "methods_and_checks": ["Plane-wave PAW DFT on slabs in the DFT code, with no zero-point terms. A learned potential proposed the structures, r²SCAN+rVV10 converged them, and any other method is a single point on those. This sort of step missed our check against measurements. Against 4 measured apparent activation energies, of silanes with silica's OH and of water with Al–CH₃, with zero-point terms added, r²SCAN+rVV10 was off by 0.27 eV on average (31% of their mean size), and too low in 2. On the same structures the error was 0.26 eV (30%) in HSE06-D3(BJ), 0.28 eV (33%) in rev-vdW-DF2, 0.48 eV (56%) in RPBE. Of 5 differences over 0.3 eV between those cases, r²SCAN+rVV10 had the right sign in 3, and was off by 0.45 eV (55%) on average. One reference was measured in supercritical CO₂, and one is our slope through two measured rates. No barrier of a metal precursor, or on a nitride, was checked. As a rough test of energies, one molecule's ligand exchanges in r²SCAN+rVV10 released this share of a whole cycle's measured heat, which includes the film's condensation: 72% for Al₂O₃. RPBE has no dispersion term, so can put a state that dispersion binds, as it does a large adsorbed molecule, far too high. The methods' agreement is therefore also counted without it."], "members": [{"member": "none", "note": "In its adsorbed state a bond of the surface's own has already changed.", "r²SCAN+rVV10": -0.74, "HSE06-D3(BJ)": -0.73, "rev-vdW-DF2": -0.66, "RPBE": -0.3, "ωB97M-V": -0.68}, {"member": "one NH₃ from the gas, which passes the proton on", "note": "In its adsorbed state a bond of the surface's own has already changed.", "r²SCAN+rVV10": -1.12, "HSE06-D3(BJ)": -1.09, "rev-vdW-DF2": -1.01, "RPBE": -0.35, "ωB97M-V": -1.05}], "agreement": {"margin": 0.03, "all methods but RPBE": {"on_each_member's_sign": {"agree": 2, "disagree": 0}, "on_each_pair's_order": {"agree": 1, "disagree": 0}}, "all methods": {"on_each_member's_sign": {"agree": 2, "disagree": 0}, "on_each_pair's_order": {"agree": 1, "disagree": 0}}, "HSE06-D3(BJ) against r²SCAN+rVV10": {"on_each_member's_sign": {"agree": 2, "disagree": 0}, "on_each_pair's_order": {"agree": 1, "disagree": 0}, "mean_difference": 0.02, "mean_absolute_difference_as_percent_of_the_mean_size": 2.2, "mean_absolute_difference_in_changes_between_members_as_percent_of_their_mean_size": 5.3}, "rev-vdW-DF2 against r²SCAN+rVV10": {"on_each_member's_sign": {"agree": 2, "disagree": 0}, "on_each_pair's_order": {"agree": 1, "disagree": 0}, "mean_difference": 0.095, "mean_absolute_difference_as_percent_of_the_mean_size": 10.2, "mean_absolute_difference_in_changes_between_members_as_percent_of_their_mean_size": 7.9}, "ωB97M-V against r²SCAN+rVV10": {"on_each_member's_sign": {"agree": 2, "disagree": 0}, "on_each_pair's_order": {"agree": 1, "disagree": 0}, "mean_difference": 0.065, "mean_absolute_difference_as_percent_of_the_mean_size": 7.0, "mean_absolute_difference_in_changes_between_members_as_percent_of_their_mean_size": 2.6}, "RPBE against r²SCAN+rVV10": {"on_each_member's_sign": {"agree": 2, "disagree": 0}, "on_each_pair's_order": {"agree": 1, "disagree": 0}, "mean_difference": 0.605, "mean_absolute_difference_as_percent_of_the_mean_size": 65.1, "mean_absolute_difference_in_changes_between_members_as_percent_of_their_mean_size": 86.8}}}, {"quantity": "the reaction energy, in eV", "methods_and_checks": ["Plane-wave PAW DFT on slabs in the DFT code, with no zero-point terms. A learned potential proposed the structures, r²SCAN+rVV10 converged them, and any other method is a single point on those. This sort of step missed our check against measurements. Against 4 measured apparent activation energies, of silanes with silica's OH and of water with Al–CH₃, with zero-point terms added, r²SCAN+rVV10 was off by 0.27 eV on average (31% of their mean size), and too low in 2. On the same structures the error was 0.26 eV (30%) in HSE06-D3(BJ), 0.28 eV (33%) in rev-vdW-DF2, 0.48 eV (56%) in RPBE. Of 5 differences over 0.3 eV between those cases, r²SCAN+rVV10 had the right sign in 3, and was off by 0.45 eV (55%) on average. One reference was measured in supercritical CO₂, and one is our slope through two measured rates. No barrier of a metal precursor, or on a nitride, was checked. As a rough test of energies, one molecule's ligand exchanges in r²SCAN+rVV10 released this share of a whole cycle's measured heat, which includes the film's condensation: 72% for Al₂O₃. RPBE has no dispersion term, so can put a state that dispersion binds, as it does a large adsorbed molecule, far too high. The methods' agreement is therefore also counted without it."], "members": [{"member": "none", "note": "In RPBE another of its products lies lower.", "r²SCAN+rVV10": -0.05, "HSE06-D3(BJ)": -0.05, "rev-vdW-DF2": -0.04, "RPBE": -0.38, "ωB97M-V": -0.04}, {"member": "one NH₃ from the gas, which passes the proton on", "note": "In RPBE another of its products lies lower.", "r²SCAN+rVV10": -0.05, "HSE06-D3(BJ)": -0.05, "rev-vdW-DF2": -0.05, "RPBE": -0.39, "ωB97M-V": -0.04}], "agreement": {"margin": 0.03, "all methods but RPBE": {"on_each_member's_sign": {"agree": 2, "disagree": 0}, "on_each_pair's_order": {"agree": 0, "disagree": 0, "too_close_to_tell": 1}}, "all methods": {"on_each_member's_sign": {"agree": 2, "disagree": 0}, "on_each_pair's_order": {"agree": 0, "disagree": 0, "too_close_to_tell": 1}}, "HSE06-D3(BJ) against r²SCAN+rVV10": {"on_each_member's_sign": {"agree": 2, "disagree": 0}, "on_each_pair's_order": {"agree": 0, "disagree": 0, "too_close_to_tell": 1}, "mean_difference": 0.0, "mean_absolute_difference_as_percent_of_the_mean_size": 0.0, "mean_absolute_difference_in_changes_between_members_as_percent_of_their_mean_size": null}, "rev-vdW-DF2 against r²SCAN+rVV10": {"on_each_member's_sign": {"agree": 2, "disagree": 0}, "on_each_pair's_order": {"agree": 0, "disagree": 0, "too_close_to_tell": 1}, "mean_difference": 0.005, "mean_absolute_difference_as_percent_of_the_mean_size": 10.0, "mean_absolute_difference_in_changes_between_members_as_percent_of_their_mean_size": null}, "ωB97M-V against r²SCAN+rVV10": {"on_each_member's_sign": {"agree": 2, "disagree": 0}, "on_each_pair's_order": {"agree": 0, "disagree": 0, "too_close_to_tell": 1}, "mean_difference": 0.01, "mean_absolute_difference_as_percent_of_the_mean_size": 20.0, "mean_absolute_difference_in_changes_between_members_as_percent_of_their_mean_size": null}, "RPBE against r²SCAN+rVV10": {"on_each_member's_sign": {"agree": 2, "disagree": 0}, "on_each_pair's_order": {"agree": 0, "disagree": 0, "too_close_to_tell": 1}, "mean_difference": -0.335, "mean_absolute_difference_as_percent_of_the_mean_size": 670.0, "mean_absolute_difference_in_changes_between_members_as_percent_of_their_mean_size": null}}}]}